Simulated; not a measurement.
{"formula": "Y3ScSb4", "space_group": "Cmmm", "property": "orbital make-up of the electronic states", "method": {"name": "r²SCAN+rVV10, with Löwdin's projections of the states", "program": "our DFT code", "known_error": "In our tests on 61 crystals, our DFT code and VASP agreed within 0.05 eV on a centre and 1 point on a share nine times in ten, but another choice of orbitals often changes a share by 10 to 60% of itself, and typically moves a centre by 0.1 eV, or by 0.3 for an early metal's d and 0.7 for a metal's p."}, "notes": ["Our DFT code projects the states on free atoms' orbitals, made orthogonal by Löwdin's method, and our own script averages over energy, so counts and shares are approximate.", "A shell's centre is the mean energy of the middle 80% of its filled states, over all its element's atoms, and its marks are the means around their 10% and 90% points. Its count includes its share of the bonds, so a formally empty shell has one too.", "Energies are from the Fermi level, and states are counted down to −17 eV. A shell may have gaps between its marks, so its centre is a mean and needn't be a level. Weight in a distant band can pull a mark far out, and the centre too.", "Densities of states are of both spins, and are converged to about 5%, except beside narrow peaks and in dips. Those at the Fermi level are averaged over about 0.1 eV, so beside a steep edge they take in its tail.", "The rest of the states lies in shells that aren't named, such as most elements' outer s, or in no orbital, as between the atoms. Most metals' empty p shells aren't projected on, so their neighbours' counts and shares take in part of that weight.", "The d shells of Y and Sc are wide enough to take in part of the neighbours' states, so their weight in the filled states and at the Fermi level can be too high.", "These states are calculated without spin–orbit coupling, which would split Sb 5p."], "structure": {"cell": {"a": 8.633, "b": 12.216, "c": 4.319}, "sites": [["Y", "2a", 0, 0, 0], ["Y", "4f", 0.25, 0.25, 0.5], ["Sc", "2b", 0.5, 0, 0], ["Sb", "4h", 0.2598, 0, 0.5], ["Sb", "4i", 0, 0.2549, 0]], "relaxed_in": "r²SCAN+rVV10", "starting_structure": "a calculated one from the Alexandria database"}, "values": {"filled_shells": {"Y 4d": {"electrons_per_atom": 2.0, "centre_eV": null, "lower_mark_eV": null, "upper_mark_eV": -1.1}, "Sc 3d": {"electrons_per_atom": 1.7, "centre_eV": -2.05, "lower_mark_eV": null, "upper_mark_eV": -1.0}, "Sb 5s": {"electrons_per_atom": 1.5, "centre_eV": -9.17, "lower_mark_eV": -9.8, "upper_mark_eV": -8.3}, "Sb 5p": {"electrons_per_atom": 3.9, "centre_eV": -2.32, "lower_mark_eV": -3.7, "upper_mark_eV": -1.2}}, "states_at_the_fermi_level_per_eV_per_atom": 0.13, "mean_states_per_eV_per_atom_in_ranges_from_the_fermi_level": {"−1.5 to 0 eV": 0.39, "−0.3 to 0 eV": 0.1, "0 to 0.3 eV": 0.13, "0 to 1.5 eV": 0.35}, "shares_at_the_fermi_level_percent": {"Y 4d": 46, "Sb 5p": 34, "Sc 3d": 17, "the rest": 3}, "states_at_the_fermi_level_per_eV_per_atom_of_its_element": {"Y 4d": 0.15, "Sc 3d": 0.17, "Sb 5s": 0.0, "Sb 5p": 0.086}}, "ground_state": {"method": "r²SCAN+rVV10", "program": "our DFT code", "energy_above_hull_meV_per_atom": 14, "magnetic_order": "none"}, "notes_on_the_results": {"notes": ["Part of Y 4d lies far down, among the s bands, which pull its lower mark down to −7.8 eV, and can pull its centre too, which comes out at −2.62 eV, so neither is given as a value.", "Part of Sc 3d lies far down, among the s bands, which pull its lower mark down to −5.8 eV, so that isn't given as a value.", "Within 1.5 eV of the Fermi level the density of states, per eV and atom and averaged over about 0.1 eV, is highest (1.06) at the lower end of that range. Within 1.5 eV of the Fermi level it is lowest (0.099) at −0.10 eV."]}, "run_times": {"this_property": ["Our DFT code, r²SCAN+rVV10 single point with density of states (8 atoms, 200 k-points, 1,500-point k-mesh for the density of states): 24 s on 16 vCPUs (AMD EPYC)."]}}